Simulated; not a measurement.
{"formula": "BiGa2O2(AsO4)", "space_group": "C2/c", "property": "electric field gradients and quadrupole couplings", "method": {"name": "r²SCAN", "program": "dft", "known_error": "In our tests on 74 crystals, 83 quadrupole couplings of various elements lay typically 10% from the measured ones, and within 25% four times in five, though small ones can be far off."}, "notes": ["The gradients are for atoms at rest. Vzz is the tensor's principal value of largest size. A coupling is the size of eQVzz/h, for the isotope's tabulated quadrupole moment Q (Stone, IAEA, INDC(NDS)-0833, 2021, and for Bi arXiv:2503.19488). A site's number counts its element's sites in the structure's order. The gradients are calculated with harder PAW data than usual, which can change the gradients at elements other than Bi by about a tenth.", "Spin–orbit coupling is left out, which can move the gradients at and beside Bi. In our tests it moved some heavy elements' by next to nothing, and Bi's in Bi₂Se₃ by over half.", "The remaining notes are on the crystal's structure and ground state.", "With spin–orbit coupling a gap in r²SCAN is usually too narrow, so it needn't be nearer the real one than the gap without."], "caution": "Some of these results are doubtful; see the notes after them.", "structure": {"cell": {"a": 10.333, "b": 9.871, "c": 5.638, "beta": 103.35}, "sites": [["Bi", "4e", 0, 0.1662, 0.25], ["Ga", "8f", 0.2225, 0.1014, 0.7994], ["As", "4e", 0, 0.6431, 0.25], ["O", "8f", 0.1095, 0.2414, 0.6458], ["O", "8f", 0.1116, 0.3281, 0.1025], ["O", "8f", 0.1661, 0.0193, 0.0472]], "relaxed_in": "r²SCAN", "starting_structure": "a calculated one from the Alexandria database"}, "values": {"sites": {"Bi": {"Vzz_1e21_V_per_m2": 24.3, "asymmetry": 0.95, "Vzz_axis": "at 78° to its shortest bond (to O)", "isotope": "209Bi", "quadrupole_coupling_size_MHz": 248, "highest_NQR_line_MHz": 38.2}, "Ga": {"Vzz_1e21_V_per_m2": 7.32, "asymmetry": 0.72, "isotope": "69Ga", "quadrupole_coupling_size_MHz": 30.3, "highest_NQR_line_MHz": 16.4}, "As": {"Vzz_1e21_V_per_m2": -27.3, "asymmetry": 0.39, "isotope": "75As", "quadrupole_coupling_size_MHz": 205, "highest_NQR_line_MHz": 105}, "O1": {"Vzz_1e21_V_per_m2": 9.54, "asymmetry": 0.61, "isotope": "17O", "quadrupole_coupling_size_MHz": 5.91, "highest_NQR_line_MHz": 1.67}, "O2": {"Vzz_1e21_V_per_m2": -8.81, "asymmetry": 0.4, "isotope": "17O", "quadrupole_coupling_size_MHz": 5.46, "highest_NQR_line_MHz": 1.59}, "O3": {"Vzz_1e21_V_per_m2": 7.44, "asymmetry": 0.57, "isotope": "17O", "quadrupole_coupling_size_MHz": 4.61, "highest_NQR_line_MHz": 1.31}}}, "ground_state": {"method": "r²SCAN", "program": "dft", "energy_above_hull_meV_per_atom": 70, "magnetic_order": "none"}, "notes_on_the_results": {"notes": ["By Löwdin's projections, Bi's p orbital along the axis of Vzz holds 0.45 electrons, and the two across it 0.52 each on average. These counts move charge from anions to cations, so they compare only between sites with like neighbours, and to about 0.03 electron. In our tests an imbalance of under 0.2 electron followed the gradient poorly.", "Where the asymmetry is near 1, Vzz's sign and axis say little.", "The remaining notes are on the crystal's structure and ground state.", "Without spin–orbit coupling, a wide gap in r²SCAN of an oxide of Bi is typically within about 10% of the measured edge of absorption."]}, "run_times": {"this_property": ["r²SCAN single point with electric field gradients (20 atoms, 144 k-points, 800 eV cutoff): 24 s on 16 vCPUs (AMD EPYC).", "r²SCAN single point (20 atoms, 144 k-points): 10 s on 16 vCPUs (AMD EPYC).", "Together these used 9.1 vCPU-minutes."]}}